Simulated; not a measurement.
{"formula": "AgNiF3", "space_group": "Pnma", "property": "magnetic ordering temperature, exchange couplings and magnons", "method": {"name": "r²SCAN+U (U = 2.4 eV on Ni) fit to collinear orders' energies, with a classical Monte Carlo", "program": "The DFT code and UppASD 6.0.2", "known_error": "On oxides and fluorides with a U it was mostly too low, and came within a quarter of the measured ordering temperature for 7 of 9 in our first test but only 1 of 11 in a second, where it gave 0.1 to 2 times the measured one, and it was far too high for a ferromagnetic iodide."}, "notes": ["The couplings are from the energies of collinear orders, with the relaxed crystal held. 15 runs were made, in cells of up to 40 atoms. The k-meshes have 16 to 36 points.", "The magnons are from linear spin-wave theory without anisotropy.", "The Curie–Weiss temperature is much rougher than an ordering temperature, and can have the wrong sign where couplings compete.", "A coupling's neighbours are the number of such pairs that an atom of its first site has, on average.", "With the same couplings, quantum spins S would have mean-field and Curie–Weiss temperatures (S + 1)/S times as large as these classical ones.", "With a U the couplings and magnons may still be too strong. Classical spins order too low, which can hide that in the temperature.", "The remaining notes are on the crystal's structure and ground state.", "In our tests on five chlorides and bromides, the gap in r²SCAN with a U was up to 1.5 eV too narrow. We have tested no fluoride, whose gap may be several eV too narrow.", "r²SCAN+U can choose the wrong magnetic order, or give one to a crystal that really has none."], "values": {"neel_temperature_K": 139, "mean_field_temperature_K": 194, "curie_weiss_temperature_K": -201, "model_keeps_the_order": true, "magnon_bandwidth_meV": 50, "fastest_magnon_speed_km_per_s": 17, "mean_spins_with_what_they_induce_μB": {"Ni": 2.0}, "chief_couplings": [{"pair": "Ni–Ni", "distance_Å": 3.93, "neighbours": 6, "spins": "opposed", "J_meV": -8.5}, {"pair": "Ni–Ni", "distance_Å": 5.56, "neighbours": 2, "spins": "parallel", "J_meV": -0.1}, {"pair": "Ni–Ni", "distance_Å": 5.56, "neighbours": 4, "spins": "parallel", "J_meV": -0.08}, {"pair": "Ni–Ni", "distance_Å": 5.56, "neighbours": 6, "spins": "parallel", "J_meV": -0.07}]}, "structure": {"cell": {"a": 5.564, "b": 7.849, "c": 5.566}, "sites": [["Ag", "4c", 0.0311, 0.25, 0.4935], ["Ni", "4a", 0, 0, 0], ["F", "4c", 0.4879, 0.25, 0.5759], ["F", "8d", 0.214, 0.5391, 0.7138]], "relaxed_in": "r²SCAN+U (U = 2.4 eV on Ni)", "starting_structure": "a calculated one from the Alexandria database"}, "ground_state": {"method": "r²SCAN+U", "program": "dft", "energy_above_hull_meV_per_atom": 0, "magnetic_order": "antiferromagnetic"}, "notes_on_the_results": {"notes": ["They are fitted to E = −Σ J e·e over pairs of unit vectors, so a positive J favours parallel spins. There are 7 couplings, out to 6.8 Å, which take in those of longer bonds. Of the couplings, 1 is too small to tell from none, and taken as none. The fit has no separate term for one bond within that reach, at 6.81 Å, so its coupling is either missing or taken in by others. The fit misses the energies by 0.03 meV per spin, where those energies span 51 meV per spin.", "All of one atom's couplings add up to: Ni +50.2 meV. In such a sum each counts as positive where it favours this order. In the model, parallel spins lie 51 meV per spin above this order, with the structure held.", "In the model this order is stable against every small turn, so no spiral, canting or other order lies lower."]}, "run_times": {"this_property": ["r²SCAN+U single point, 12 runs (spin-polarised): from 15 s (20 atoms, 36 k-points) to 64 s (40 atoms, 16 k-points) on 4 vCPUs (AMD EPYC), summing to 6.8 min.", "r²SCAN+U single point, 3 runs (40 atoms, 3×3×3 k-mesh, spin-polarised): 13 to 20 s each on 16 vCPUs (AMD EPYC), summing to 53 s.", "UppASD, classical Heisenberg Monte Carlo temperature scan with the model's ground state and spin waves (4 spins and 36 couplings per cell, supercells of some thousands of spins): 17 s on 16 vCPUs (Intel Xeon).", "Together these used 46 vCPU-minutes."]}}